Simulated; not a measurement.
{"formula": "RbNp3O9", "space_group": "P1", "property": "relaxed structure and formation energy", "method": {"name": "r²SCAN+U (U = 1 eV on Np)", "program": "dft", "known_error": "On 18 oxides and halides of Np and Pu in our tests, each left out of the fit of its elements' energies, it missed measured formation enthalpies by 0.04 eV per atom on average, but, partly against estimated enthalpies, it put some halides 0.05 to 0.27 too low."}, "notes": ["A learned potential took the relaxation's first steps, and DFT finished it. No distortion of lower symmetry was looked for, except any that an order of spins or orbitals brings, so the crystal may be unstable against one.", "The values with spin–orbit coupling rest on a further run, with no atom moved and the spins started along c. All the others leave it out.", "The hull is built from a list of measured and predicted phases of these elements, in the same method. Most of those were relaxed by a learned potential and then loosely by DFT, which in a few left the potential's cell as it was.", "The energies of the metals with a U, and of O₂, F₂ and Cl₂, each have a shift that is fitted to measured formation enthalpies.", "A label such as Np1 counts that element's sites, in the structure's order.", "The formation energy is relative to bcc Rb, Np's fitted energy and O₂'s fitted energy.", "The moments on neptunium are the spins alone, without the orbital moment, which opposes the spin and is usually as large or larger. The real moments on neptunium, and their order, may be quite different, or they may vanish.", "Neptunium has no stable isotope, so this crystal is radioactive.", "Its gap is called direct or indirect in the zone of the magnetic cell, which is twice as large as the crystal's primitive cell and folds its bands.", "The formation energy isn't corrected for spin–orbit coupling.", "In our tests on NpO₂ and PuO₂, the gap in r²SCAN+U was 0.9 to 1.4 eV too narrow (against the measured gaps in McCleskey et al., J. Appl. Phys. 113, 013515, 2013).", "With spin–orbit coupling a gap in r²SCAN+U is usually too narrow, so it needn't be nearer the real one than the gap without.", "r²SCAN+U can choose the wrong magnetic order, or give one to a crystal that really has none.", "With a U, an order of the f orbitals can distort a crystal far more than it really does."], "caution": "Some of these results are doubtful; see the notes after them.", "values": {"formation_energy_eV_per_atom": -2.896, "energy_above_hull_meV_per_atom": 35, "band_gap_eV": 1.37, "gap_is_direct": false, "least_direct_gap_eV": 1.39, "density_g_per_cm3": 6.74, "volume_Å3_per_atom": 17.81, "magnetic_order": "antiferromagnetic", "kind_of_order_is_decided_in_this_method": true, "net_moment_μB_per_formula_unit": 0.0, "band_gap_with_spin_orbit_eV": 0.89, "dimensions_of_bonding": 3, "is_polar": true, "nearest_neighbours_Å": {"Np–O": 1.91, "Rb–O": 3.1}, "neighbours": {"Rb": "10 O at 3.10 to 3.66 Å [1 more O at 3.81 Å]", "Np1 and Np3": "6 O at 1.91 to 2.23 Å [NpO₆ octahedron, uneven bonds, angles 85 to 94°]", "Np2": "6 O at 2.03 to 2.32 Å [NpO₆ octahedron, uneven bonds, angles 83 to 96°]", "O1 and O3": "2 Np at 2.07 to 2.08 Å (177° apart) and 1 Rb at 3.39 to 3.66 Å", "O2": "2 Np at 2.07 Å (179° apart)", "O4": "2 Np at 2.06 and 2.15 Å (143° apart) and 2 Rb at 3.10 and 3.11 Å", "O5, O7 and O8": "2 Np (1 at 1.91 to 1.97 and 1 at 2.23 to 2.32 Å) (143 to 149° apart) and 2 Rb at 3.22 to 3.60 Å", "O6": "2 Np at 1.96 and 2.21 Å (152° apart)", "O9": "2 Np at 2.03 and 2.12 Å (147° apart)"}, "shortest_distances_of_other_pairs_Å": {"Np–Np": 3.98}, "lowest_mixture_of_other_formulas": [{"formula": "Rb2Np2O7", "space_group": "Imma", "share_of_atoms": 0.423, "formation_energy_eV_per_atom": -2.801, "structure_is_by_analogy": true}, {"formula": "NpO3", "space_group": "I4/mcm", "share_of_atoms": 0.308, "formation_energy_eV_per_atom": -2.846, "structure_is_by_analogy": true}, {"formula": "Np2O5", "space_group": "C2/c", "share_of_atoms": 0.269, "formation_energy_eV_per_atom": -3.232, "structure_is_from": "the Materials Project"}], "energy_above_that_mixture_meV_per_atom": 35}, "structure": {"cell": {"a": 4.149, "b": 7.964, "c": 8.029, "alpha": 60.8, "beta": 89.77, "gamma": 89.63}, "sites": [["Rb", "1a", 0, 0, 0], ["Np", "1a", 0.5032, 0.4858, 0.0764], ["Np", "1a", 0.5029, 0.4866, 0.576], ["Np", "1a", 0.5035, 0.9864, 0.577], ["O", "1a", 0.0032, 0.4815, 0.582], ["O", "1a", 0.0032, 0.489, 0.0749], ["O", "1a", 0.0033, 0.9875, 0.5837], ["O", "1a", 0.4982, 0.1952, 0.6727], ["O", "1a", 0.5013, 0.5809, 0.253], ["O", "1a", 0.5033, 0.1834, 0.3079], ["O", "1a", 0.5034, 0.7936, 0.8508], ["O", "1a", 0.5049, 0.3903, 0.8996], ["O", "1a", 0.5094, 0.7722, 0.4921]], "relaxed_in": "r²SCAN+U (U = 1 eV on Np)", "before_relaxation": {"source": "a calculated one from the Alexandria database", "space_group": "P6/mmm", "cell": {"a": 8.012, "c": 4.156}, "sites": [["Rb", "1a", 0, 0, 0], ["Np", "3g", 0.5, 0, 0.5], ["O", "3f", 0.5, 0, 0], ["O", "6m", 0.2064, 0.4128, 0.5]]}}, "notes_on_the_results": {"notes": ["The crystal's structure is within 0.1 Å of space group Pm.", "The crystal's relaxation began in space group P6/mmm with 13 atoms in the primitive cell, and didn't keep that symmetry.", "Through its 6 O, each Np shares corners with 6 Np (Np–O–Np 143 to 179°). That count leaves out Rb.", "Another structure of this formula, one from Alexandria in space group Cmmm, lies 23 meV per atom above the crystal.", "Occupations of the f shells' natural orbitals, out of 1 for each spin, with U = 1 eV on Np: Np3, majority 1.00, 0.44, 0.34, 0.30, 0.15, 0.14, 0.12 and minority 0.33, 0.23, 0.21, 0.14 × 2, 0.11, 0.00; Np1, majority 1.00, 0.50, 0.34, 0.24, 0.16, 0.15, 0.11 and minority 0.40, 0.23, 0.18, 0.13 × 2, 0.10, 0.00; Np2, majority 0.99, 0.98, 0.35, 0.30, 0.13, 0.10, 0.08 and minority 0.22, 0.19, 0.11, 0.10, 0.07, 0.05, 0.00. These 5f orbitals are found without spin–orbit coupling, which would mix them, so the real states are combinations of them.", "The electrons with a U may settle in several states, and this is the lowest that a search found in this cell. The orbitals with a U have less symmetry than the starting structure, and the atoms were free to follow."]}, "run_times": {"relaxation_and_ground_state": ["The learned potential PET-OMat, first guess at the structure, which DFT may not use (13 atoms): 14 s on 4 vCPUs (Intel Xeon).", "r²SCAN+U single point, 16 runs (13 atoms): from 21 s (54 k-points, spin-polarised) to 2.5 min (96 k-points, light settings) on 4 vCPUs, summing to 16 min.", "r²SCAN+U single point, 53 runs: from 26 s (26 atoms, 100 k-points, spin-polarised, light settings) to 9.8 min (26 atoms, 180 k-points, spin-polarised, light settings) on 16 vCPUs, summing to 88 min.", "r²SCAN+U single point (52 atoms, 72 k-points, spin-polarised, light settings): 13 min on 32 vCPUs (Intel Xeon).", "r²SCAN+U search for the lowest filling of the orbitals, 3 runs (spin-polarised, light settings): from 78 s (26 atoms, 8 k-points) to 7.4 min (13 atoms, 16 k-points) on 4 vCPUs, summing to 12 min.", "r²SCAN+U relaxation, 13 runs (spin-polarised): from 80 s (13 atoms, 225 k-points, 5 steps) to 44 min (13 atoms, 168 k-points, 17 steps) on 16 vCPUs (Intel Xeon), summing to 2.6 h.", "r²SCAN+U single point with band energies, 3 runs (26 atoms, spin-polarised): from 54 s (3×3×3 k-mesh, bands at 15 k-points) to 4.5 min (100 k-points, bands at 51 k-points) on 16 vCPUs, summing to 8.6 min.", "r²SCAN+U+SOC single point with band energies (26 atoms, 3×3×3 k-mesh, bands at 15 k-points): 5.7 min on 16 vCPUs (AMD EPYC).", "r²SCAN+U+SOC single point with band energies (26 atoms, 3×3×3 k-mesh, with a search for the band edges over many further k-points): 66 min on 32 vCPUs (Intel Xeon).", "Together these used 114 vCPU-hours."]}}